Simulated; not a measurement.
{"material": "TaRh₃ on GaAs(001)", "family": "metallic compounds on III–V and II–VI semiconductors", "design": {"semiconductor": "GaAs", "face": "(001)", "contact": "TaRh3"}, "name": "TaRh₃ on GaAs(001)", "semiconductor": "GaAs", "semiconductor_face": "(001)", "contact": "TaRh3", "contact_structure": "relaxed from COD 1537859", "contact_space_group": "Pm-3m", "spin": "none, so any magnetic order is left out", "terminating_element": null, "segregated_element": null, "method": "Periodic cells of alternating semiconductor and contact, each with two interfaces and its own orientation of the contact, which takes the strain. The learned potential PET-MAD chose each cell's endings and arrangement. Our DFT code then relaxed all but the semiconductor's middle in r²SCAN (PAW, 480 eV). A barrier joins r²SCAN's Fermi level to the bulk's HSE06 band edges through the electrostatic potential in that middle, with spin–orbit coupling in the valence edge. It and the interface energy are means of the cell's two interfaces. The interface energy is against the bulk semiconductor and the strained contact, whose strain energy is the learned potential's, at the chemical potentials given, which are in the middle of any range that is left free, and against the pure element for any added atoms. That with no reservoir has each cell at the potentials that favour it least, of those that the two crystals allow. A relaxation has settled once its forces are under 0.12 eV/Å and the next step promises under 0.03 eV, or once they are under 0.35 eV/Å and two steps have gained under 0.03 eV.", "check_against_measurements": {"summary": "This method failed its comparison with measurements on such contacts. Against 47 published barriers of cleanly laid contacts on III–V crystals, nearly all pure metals and two on an antimony-covered face, it was 0.30 eV off (root mean square), and 0.19 eV too low on average. The difference between two contacts on one crystal was 0.22 eV off, which is worse than the 0.17 eV of predicting none, though the difference between two semiconductors under one metal did beat that. These compounds, the ordered alloys and interface energies are unchecked. So these values are this method's, and aren't known to be a real contact's.", "properties": {}}, "notes": ["arsenic's chemical potential is against its layers as r²SCAN relaxed them, which lie much further apart than in grey arsenic", "every interface is clean and at 0 K; the search lets the outer 3 to 4 Å of each crystal mix, which for a reactive metal can take up most or all of the contact, as that may be only 11 Å thick", "the search is short and can miss the lowest arrangement, and the barriers have no image lowering or band bending", "the k-mesh is shifted to leave out the zone's centre, so states at a band's very edge aren't sampled; a negative barrier means that the Fermi level lies in the band, and its size is rough", "VASP supplied the band edges' small steps from the k-mesh to the true extrema, and the spin–orbit shift"], "caution": "Some of these results are doubtful; see the notes after them.", "electron_barrier_eV": 0.57, "hole_barrier_eV": 0.66, "hse06_band_gap_eV": 1.23, "interface_energy_J_per_m2": 0.71, "interface_energy_with_no_reservoir_J_per_m2": 1.2, "values_are": "means over the cells", "cells_without_a_result": 0, "barrier_standard_error_eV": 0.11, "barrier_standard_error_is": "from these cells' scatter", "chemical_potentials_against_the_elements_eV": {"Ga": -0.45, "As": -0.45, "Ta": -1.3, "Rh": -0.43}, "cells": [{"contact_face": "(100)", "contact_strains_percent": [3.8, 3.8], "area_angstrom2": 64.3, "formula": "As36Ga32Rh44Ta12", "electron_barrier_eV": 0.46, "hole_barrier_eV": 0.77, "interface_energy_J_per_m2": 0.35, "k_mesh": [4, 4, 1], "largest_force_eV_per_angstrom": 0.049, "relaxation_settled": true, "thickest_mixed_layer_angstrom": 0.0, "contact_atoms": 56, "contact_atoms_over_3.6_angstrom_from_the_semiconductors": 32, "structure_from_the_learned_potential": {"lattice_angstrom": [[8.019, 0.0, 0.0], [0.0, 8.019, 0.0], [4.005, 0.019, 36.802]], "species": ["Rh", "Rh", "Rh", "Rh", "Ta", "Ta", "Ta", "Ta", "Rh", "Rh", "Rh", "Rh", "Rh", "Rh", "Rh", "Rh", "As", "As", "As", "As", "Ga", "Ga", "Ga", "Ga", "As", "As", "As", "As", "Ga", "Ga", "Ga", "Ga", "As", "As", "As", "As", "Ga", "Ga", "Ga", "Ga", "As", "As", "As", "As", "Ga", "Ga", "Ga", "Ga", "As", "As", "As", "As", "Ga", "Ga", "Ga", "Ga", "As", "As", "As", "As", "Ga", "Ga", "Ga", "Ga", "As", "As", "As", "As", "Ga", "Ga", "Ga", "Ga", "As", "As", "As", "As", "Ga", "Ga", "Ga", "Ga", "As", "As", "As", "As", "Rh", "Rh", "Rh", "Rh", "Rh", "Rh", "Rh", "Rh", "Ta", "Ta", "Ta", "Ta", "Rh", "Rh", "Rh", "Rh", "Rh", "Rh", "Rh", "Rh", "Rh", "Rh", "Rh", "Rh", "Rh", "Rh", "Rh", "Rh", "Ta", "Ta", "Ta", "Ta", "Rh", "Rh", "Rh", "Rh", "Rh", "Rh", "Rh", "Rh"], "cartesian_positions_angstrom": [[4.013, 1.99, -14.692], [0.002, 6.0, -14.692], [4.013, 5.997, -14.692], [0.003, 1.987, -14.692], [2.002, 8.004, -14.618], [2.008, 3.994, -14.618], [6.011, 3.994, -14.618], [6.018, 8.003, -14.618], [4.013, 8.002, -12.812], [0.003, 3.992, -12.812], [0.003, 8.002, -12.808], [4.013, 3.992, -12.808], [2.009, 1.987, -12.803], [2.009, 5.997, -12.804], [6.018, 5.997, -12.802], [6.018, 1.987, -12.802], [0.003, 5.995, -11.393], [4.012, 1.985, -11.393], [0.003, 1.988, -11.393], [4.012, 5.998, -11.393], [6.017, 2.002, -9.908], [6.017, 6.011, -9.908], [2.007, 2.001, -9.908], [2.007, 6.011, -9.907], [6.017, 8.015, -8.526], [6.017, 4.006, -8.526], [2.006, 8.015, -8.526], [2.006, 4.005, -8.525], [4.011, -0.002, -7.092], [0.001, -0.002, -7.09], [0.001, 4.008, -7.09], [4.011, 4.008, -7.091], [4.01, 6.013, -5.684], [4.01, 2.002, -5.684], [8.02, 6.012, -5.683], [8.02, 2.003, -5.683], [6.015, 2.005, -4.253], [6.015, 6.015, -4.253], [2.005, 2.005, -4.253], [2.005, 6.015, -4.253], [6.015, 4.01, -2.835], [6.015, 0.0, -2.835], [2.005, 4.01, -2.835], [2.005, 0.0, -2.835], [0.0, 0.0, -1.418], [0.0, 4.01, -1.418], [4.01, 0.0, -1.418], [4.01, 4.01, -1.418], [0.0, 2.005, 0.0], [0.0, 6.015, 0.0], [4.01, 2.005, 0.0], [4.01, 6.015, 0.0], [2.005, 6.015, 1.418], [2.005, 2.005, 1.418], [6.015, 6.015, 1.418], [6.015, 2.005, 1.418], [2.005, 0.0, 2.835], [2.005, 4.01, 2.835], [6.015, 0.0, 2.835], [6.015, 4.01, 2.835], [4.01, 4.01, 4.253], [4.01, 0.0, 4.253], [8.019, 4.01, 4.253], [8.019, 0.0, 4.253], [4.009, 6.014, 5.682], [4.009, 2.004, 5.682], [8.019, 6.014, 5.682], [8.018, 2.004, 5.682], [2.004, 6.018, 7.091], [6.013, 6.018, 7.091], [6.014, 2.008, 7.091], [2.004, 2.008, 7.09], [6.016, 4.011, 8.526], [6.014, 8.021, 8.526], [2.007, 8.021, 8.526], [2.004, 4.011, 8.526], [4.01, 4.01, 9.904], [0.0, 8.02, 9.904], [0.0, 4.01, 9.91], [4.01, 8.02, 9.91], [-0.003, 6.017, 11.394], [4.007, 6.012, 11.394], [4.007, 2.007, 11.394], [-0.002, 2.002, 11.394], [-0.002, 4.011, 12.798], [4.008, 0.001, 12.798], [4.008, 4.011, 12.806], [-0.002, 0.001, 12.806], [2.001, 6.016, 12.811], [6.01, 2.006, 12.811], [6.01, 6.016, 12.812], [2.001, 2.006, 12.812], [6.011, 4.011, 14.619], [1.994, 4.012, 14.619], [2.001, 0.001, 14.619], [6.004, 0.002, 14.619], [-0.003, 2.009, 14.695], [4.008, 2.003, 14.695], [4.007, 6.018, 14.695], [-0.002, 6.012, 14.695], [2.002, 2.005, 16.548], [2.002, 6.015, 16.548], [6.012, 2.005, 16.548], [6.012, 6.015, 16.548], [4.005, 0.001, 16.544], [4.005, 4.011, 16.54], [-0.004, 0.001, 16.54], [-0.004, 4.011, 16.544], [4.007, 2.008, 18.402], [4.007, 6.016, 18.402], [-0.003, 2.006, 18.402], [-0.003, 6.018, 18.402], [1.997, 0.003, 18.402], [2.002, 4.012, 18.402], [6.011, 0.002, 18.402], [6.007, 4.012, 18.402], [2.003, 2.006, 20.262], [2.003, 6.015, 20.261], [6.013, 2.006, 20.262], [6.013, 6.015, 20.262], [4.006, 0.002, 20.254], [4.006, 4.012, 20.257], [-0.004, 0.002, 20.257], [-0.004, 4.012, 20.254]]}, "structure_relaxed_in_r2scan": {"lattice_angstrom": [[8.019, 0.0, 0.0], [0.0, 8.019, 0.0], [4.001, 0.014, 36.76]], "species": ["Rh", "Rh", "Rh", "Rh", "Ta", "Ta", "Ta", "Ta", "Rh", "Rh", "Rh", "Rh", "Rh", "Rh", "Rh", "Rh", "As", "As", "As", "As", "Ga", "Ga", "Ga", "Ga", "As", "As", "As", "As", "Ga", "Ga", "Ga", "Ga", "As", "As", "As", "As", "Ga", "Ga", "Ga", "Ga", "As", "As", "As", "As", "Ga", "Ga", "Ga", "Ga", "As", "As", "As", "As", "Ga", "Ga", "Ga", "Ga", "As", "As", "As", "As", "Ga", "Ga", "Ga", "Ga", "As", "As", "As", "As", "Ga", "Ga", "Ga", "Ga", "As", "As", "As", "As", "Ga", "Ga", "Ga", "Ga", "As", "As", "As", "As", "Rh", "Rh", "Rh", "Rh", "Rh", "Rh", "Rh", "Rh", "Ta", "Ta", "Ta", "Ta", "Rh", "Rh", "Rh", "Rh", "Rh", "Rh", "Rh", "Rh", "Rh", "Rh", "Rh", "Rh", "Rh", "Rh", "Rh", "Rh", "Ta", "Ta", "Ta", "Ta", "Rh", "Rh", "Rh", "Rh", "Rh", "Rh", "Rh", "Rh"], "cartesian_positions_angstrom": [[4.014, 1.993, -14.675], [0.004, 6.003, -14.675], [4.014, 6.002, -14.675], [0.004, 1.992, -14.675], [2.008, 8.008, -14.608], [2.009, 3.998, -14.608], [6.017, 3.998, -14.608], [6.019, 8.007, -14.608], [4.013, 8.007, -12.838], [0.004, 3.998, -12.838], [0.004, 8.008, -12.837], [4.013, 3.998, -12.837], [2.008, 1.994, -12.83], [2.009, 6.003, -12.831], [6.018, 6.003, -12.83], [6.018, 1.994, -12.83], [0.004, 6.002, -11.369], [4.013, 1.992, -11.369], [0.004, 1.993, -11.369], [4.013, 6.003, -11.368], [6.018, 2.0, -9.921], [6.018, 6.01, -9.922], [2.008, 2.0, -9.921], [2.008, 6.01, -9.921], [6.015, 8.015, -8.514], [6.015, 4.005, -8.515], [2.009, 8.015, -8.514], [2.009, 4.005, -8.514], [4.012, -0.004, -7.097], [0.002, -0.004, -7.099], [0.002, 4.005, -7.1], [4.012, 4.005, -7.097], [4.01, 6.01, -5.672], [4.01, 2.002, -5.673], [8.02, 6.01, -5.674], [8.02, 2.002, -5.674], [6.015, 2.005, -4.253], [6.015, 6.015, -4.253], [2.005, 2.005, -4.253], [2.005, 6.015, -4.253], [6.015, 4.01, -2.835], [6.015, 0.0, -2.835], [2.005, 4.01, -2.835], [2.005, 0.0, -2.835], [0.0, 0.0, -1.418], [0.0, 4.01, -1.418], [4.01, 0.0, -1.418], [4.01, 4.01, -1.418], [0.0, 2.005, 0.0], [0.0, 6.015, 0.0], [4.01, 2.005, 0.0], [4.01, 6.015, 0.0], [2.005, 6.015, 1.418], [2.005, 2.005, 1.418], [6.015, 6.015, 1.418], [6.015, 2.005, 1.418], [2.005, 0.0, 2.835], [2.005, 4.01, 2.835], [6.015, 0.0, 2.835], [6.015, 4.01, 2.835], [4.01, 4.01, 4.253], [4.01, 0.0, 4.253], [8.019, 4.01, 4.253], [8.019, 0.0, 4.253], [4.008, 6.014, 5.676], [4.008, 2.005, 5.676], [8.018, 6.015, 5.676], [8.018, 2.005, 5.676], [2.003, 6.015, 7.102], [6.013, 6.015, 7.102], [6.013, 2.005, 7.103], [2.003, 2.005, 7.103], [6.013, 4.01, 8.52], [6.01, 8.019, 8.52], [2.003, 8.019, 8.52], [2.0, 4.011, 8.52], [4.006, 4.011, 9.925], [-0.004, 8.021, 9.925], [-0.004, 4.011, 9.931], [4.006, 8.021, 9.931], [-0.003, 6.018, 11.378], [4.007, 6.014, 11.378], [4.006, 2.009, 11.378], [-0.003, 2.004, 11.378], [-0.004, 4.011, 12.84], [4.005, 0.002, 12.84], [4.005, 4.011, 12.844], [-0.005, 0.002, 12.844], [2.001, 6.016, 12.848], [6.01, 2.006, 12.848], [6.01, 6.016, 12.848], [2.001, 2.006, 12.848], [6.011, 4.012, 14.62], [1.999, 4.012, 14.62], [2.001, 0.002, 14.62], [6.009, 0.002, 14.62], [-0.004, 2.008, 14.687], [4.006, 2.005, 14.687], [4.006, 6.018, 14.687], [-0.004, 6.014, 14.687], [2.0, 2.006, 16.538], [2.0, 6.016, 16.538], [6.01, 2.006, 16.538], [6.01, 6.016, 16.538], [4.005, 0.002, 16.542], [4.005, 4.011, 16.54], [-0.004, 0.002, 16.54], [-0.004, 4.011, 16.542], [4.005, 2.007, 18.388], [4.005, 6.015, 18.388], [-0.004, 2.006, 18.388], [-0.005, 6.017, 18.388], [1.999, 0.002, 18.387], [2.002, 4.012, 18.387], [6.011, 0.002, 18.387], [6.009, 4.012, 18.387], [2.0, 2.007, 20.233], [2.0, 6.017, 20.233], [6.01, 2.007, 20.233], [6.01, 6.017, 20.233], [4.005, 0.002, 20.236], [4.005, 4.011, 20.237], [-0.005, 0.002, 20.237], [-0.005, 4.011, 20.236]]}}, {"contact_face": "(110)", "contact_strains_percent": [3.8, -2.2], "area_angstrom2": 64.3, "formula": "As34Ga34Rh51Ta15", "electron_barrier_eV": 0.68, "hole_barrier_eV": 0.55, "interface_energy_J_per_m2": 1.07, "k_mesh": [6, 2, 1], "largest_force_eV_per_angstrom": 0.095, "relaxation_settled": true, "thickest_mixed_layer_angstrom": 0.0, "contact_atoms": 66, "contact_atoms_over_3.6_angstrom_from_the_semiconductors": 42, "structure_from_the_learned_potential": {"lattice_angstrom": [[4.01, 4.01, 0.0], [-8.019, 8.019, 0.0], [1.587, -5.085, 38.628]], "species": ["Rh", "Rh", "Rh", "Rh", "Rh", "Rh", "Ta", "Rh", "Ta", "Rh", "Rh", "Ta", "Rh", "Rh", "Rh", "Rh", "Rh", "Rh", "Ga", "As", "As", "Ga", "Ga", "As", "Ga", "Ga", "As", "As", "As", "As", "Ga", "Ga", "Ga", "Ga", "As", "As", "As", "As", "Ga", "Ga", "Ga", "Ga", "As", "As", "As", "As", "Ga", "Ga", "Ga", "Ga", "As", "As", "As", "As", "Ga", "Ga", "Ga", "Ga", "As", "As", "As", "As", "Ga", "Ga", "Ga", "Ga", "As", "As", "As", "As", "Ga", "Ga", "Ga", "Ga", "As", "As", "As", "As", "Ga", "Ga", "As", "Ga", "Ga", "As", "As", "Ga", "Rh", "Rh", "Rh", "Rh", "Rh", "Rh", "Ta", "Rh", "Rh", "Ta", "Rh", "Ta", "Rh", "Rh", "Rh", "Rh", "Rh", "Rh", "Rh", "Rh", "Rh", "Ta", "Ta", "Ta", "Rh", "Rh", "Rh", "Rh", "Rh", "Rh", "Rh", "Rh", "Rh", "Ta", "Ta", "Ta", "Rh", "Rh", "Rh", "Rh", "Rh", "Rh", "Rh", "Rh", "Rh", "Ta", "Ta", "Ta"], "cartesian_positions_angstrom": [[-0.004, 7.766, -15.24], [-2.006, 5.763, -15.236], [2.695, 5.066, -15.209], [0.69, 3.076, -15.191], [-4.676, 8.439, -15.177], [-2.682, 10.44, -15.164], [0.353, 5.428, -13.959], [-1.693, 3.41, -13.947], [-2.325, 8.098, -13.915], [-4.326, 6.076, -13.871], [-7.005, 8.776, -13.848], [-5.022, 10.789, -13.759], [-1.968, 5.661, -12.474], [2.624, 5.186, -12.459], [-0.025, 7.738, -12.454], [-4.554, 8.369, -12.395], [0.581, 3.193, -12.399], [-2.615, 10.409, -12.358], [-7.024, 8.865, -11.388], [-4.258, 6.008, -11.363], [0.198, 5.516, -11.188], [-1.704, 3.383, -11.158], [-2.201, 7.75, -11.081], [-4.267, 9.916, -10.592], [2.165, 3.726, -10.556], [-6.036, 6.204, -9.502], [-1.929, 3.193, -8.566], [-6.086, 8.392, -8.549], [-2.012, 7.95, -8.591], [2.036, 4.661, -8.3], [-3.965, 3.879, -7.21], [-4.056, 8.031, -7.162], [-0.034, 3.975, -7.098], [-7.953, 8.08, -7.011], [0.035, 2.037, -5.607], [-0.048, 5.98, -5.672], [-3.997, 5.962, -5.771], [-4.011, 10.021, -5.689], [-6.015, 6.015, -4.253], [2.005, 2.005, -4.253], [2.005, 6.015, -4.253], [-2.005, 6.015, -4.253], [-6.015, 8.019, -2.835], [2.005, 4.01, -2.835], [-2.005, 4.01, -2.835], [-2.005, 8.019, -2.835], [-4.01, 4.01, -1.418], [-4.01, 8.019, -1.418], [4.01, 4.01, -1.418], [0.0, 4.01, -1.418], [-4.01, 6.015, 0.0], [-4.01, 10.024, 0.0], [0.0, 2.005, 0.0], [0.0, 6.015, 0.0], [2.005, 6.015, 1.418], [-2.005, 6.015, 1.418], [-6.015, 6.015, 1.418], [2.005, 2.005, 1.418], [-2.005, 4.01, 2.835], [-2.005, 8.019, 2.835], [-6.015, 8.019, 2.835], [2.005, 4.01, 2.835], [4.01, 4.01, 4.253], [0.0, 4.01, 4.253], [0.0, 8.019, 4.253], [-4.01, 8.019, 4.253], [-0.001, 2.006, 5.689], [-0.038, 5.98, 5.607], [-3.982, 6.063, 5.672], [-3.96, 10.012, 5.771], [1.94, 5.947, 7.011], [-1.977, 6.047, 7.096], [1.99, 2.055, 7.161], [-1.879, 9.984, 7.212], [-2.664, 3.977, 8.297], [-5.956, 8.031, 8.592], [1.626, 4.081, 8.547], [-1.197, 7.945, 8.565], [3.811, 4.038, 9.514], [-1.724, 3.863, 10.552], [0.099, 2.27, 10.594], [-5.741, 8.222, 11.076], [-1.375, 7.725, 11.155], [-3.517, 5.817, 11.195], [-4.008, 10.278, 11.369], [1.155, 5.03, 11.396], [-0.392, 0.618, 12.361], [-1.19, 5.44, 12.405], [1.646, 2.557, 12.4], [-5.738, 6.05, 12.458], [-3.182, 3.398, 12.465], [-3.658, 7.988, 12.478], [-0.769, 3.022, 13.766], [1.243, 5.006, 13.854], [-4.078, 10.346, 13.875], [-6.097, 8.344, 13.914], [-1.408, 7.716, 13.95], [-3.428, 5.667, 13.966], [-0.421, 0.684, 15.164], [1.582, 2.677, 15.179], [-1.076, 5.332, 15.194], [-3.068, 3.325, 15.214], [-3.762, 8.026, 15.236], [-5.768, 6.025, 15.242], [-3.416, 5.676, 16.607], [-6.105, 8.363, 16.572], [-0.743, 3.006, 16.528], [-1.408, 7.681, 16.589], [-4.102, 10.373, 16.59], [1.256, 5.009, 16.569], [-3.075, 3.339, 17.955], [-5.758, 6.019, 17.959], [-0.42, 0.679, 17.934], [-1.078, 5.336, 17.95], [-3.758, 8.019, 17.957], [1.582, 2.677, 17.939], [-1.413, 7.682, 19.325], [-4.092, 10.363, 19.309], [1.254, 5.015, 19.315], [-3.42, 5.682, 19.335], [-6.095, 8.358, 19.314], [-0.748, 3.012, 19.302], [-1.087, 5.349, 20.692], [-3.748, 8.012, 20.68], [1.585, 2.677, 20.669], [-3.085, 3.348, 20.689], [-5.75, 6.009, 20.686], [-0.416, 0.678, 20.67], [-3.418, 5.676, 22.104], [-6.09, 8.35, 22.026], [-0.756, 3.019, 22.058], [-1.407, 7.687, 22.064], [-4.083, 10.355, 22.045], [1.245, 5.03, 22.047]]}, "structure_relaxed_in_r2scan": {"lattice_angstrom": [[4.01, 4.01, 0.0], [-8.019, 8.019, 0.0], [1.585, -5.074, 38.57]], "species": ["Rh", "Rh", "Rh", "Rh", "Rh", "Rh", "Ta", "Rh", "Ta", "Rh", "Rh", "Ta", "Rh", "Rh", "Rh", "Rh", "Rh", "Rh", "Ga", "As", "As", "Ga", "Ga", "As", "Ga", "Ga", "As", "As", "As", "As", "Ga", "Ga", "Ga", "Ga", "As", "As", "As", "As", "Ga", "Ga", "Ga", "Ga", "As", "As", "As", "As", "Ga", "Ga", "Ga", "Ga", "As", "As", "As", "As", "Ga", "Ga", "Ga", "Ga", "As", "As", "As", "As", "Ga", "Ga", "Ga", "Ga", "As", "As", "As", "As", "Ga", "Ga", "Ga", "Ga", "As", "As", "As", "As", "Ga", "Ga", "As", "Ga", "Ga", "As", "As", "Ga", "Rh", "Rh", "Rh", "Rh", "Rh", "Rh", "Ta", "Rh", "Rh", "Ta", "Rh", "Ta", "Rh", "Rh", "Rh", "Rh", "Rh", "Rh", "Rh", "Rh", "Rh", "Ta", "Ta", "Ta", "Rh", "Rh", "Rh", "Rh", "Rh", "Rh", "Rh", "Rh", "Rh", "Ta", "Ta", "Ta", "Rh", "Rh", "Rh", "Rh", "Rh", "Rh", "Rh", "Rh", "Rh", "Ta", "Ta", "Ta"], "cartesian_positions_angstrom": [[0.012, 7.756, -15.218], [-2.005, 5.737, -15.203], [2.702, 5.051, -15.198], [0.691, 3.063, -15.172], [-4.657, 8.423, -15.137], [-2.673, 10.427, -15.121], [0.354, 5.422, -13.956], [-1.695, 3.377, -13.905], [-2.297, 8.071, -13.918], [-4.326, 6.052, -13.834], [-6.998, 8.779, -13.826], [-5.035, 10.781, -13.818], [-1.954, 5.6, -12.434], [2.64, 5.145, -12.439], [-0.04, 7.709, -12.427], [-4.53, 8.356, -12.378], [0.591, 3.177, -12.363], [-2.661, 10.438, -12.362], [-6.986, 8.87, -11.368], [-4.276, 5.986, -11.341], [0.19, 5.5, -11.146], [-1.707, 3.344, -11.186], [-2.222, 7.714, -11.096], [-4.244, 9.923, -10.598], [2.149, 3.731, -10.509], [-5.984, 6.22, -9.483], [-1.936, 3.195, -8.572], [-6.081, 8.406, -8.542], [-2.021, 7.954, -8.6], [2.04, 4.688, -8.271], [-3.97, 3.891, -7.208], [-4.059, 8.044, -7.158], [-0.04, 3.982, -7.1], [-7.946, 8.084, -7.003], [0.036, 2.045, -5.598], [-0.053, 5.989, -5.664], [-3.997, 5.972, -5.766], [-4.01, 10.027, -5.678], [-6.015, 6.015, -4.253], [2.005, 2.005, -4.253], [2.005, 6.015, -4.253], [-2.005, 6.015, -4.253], [-6.015, 8.019, -2.835], [2.005, 4.01, -2.835], [-2.005, 4.01, -2.835], [-2.005, 8.019, -2.835], [-4.01, 4.01, -1.418], [-4.01, 8.019, -1.418], [4.01, 4.01, -1.418], [0.0, 4.01, -1.418], [-4.01, 6.015, 0.0], [-4.01, 10.024, 0.0], [0.0, 2.005, 0.0], [0.0, 6.015, 0.0], [2.005, 6.015, 1.418], [-2.005, 6.015, 1.418], [-6.015, 6.015, 1.418], [2.005, 2.005, 1.418], [-2.005, 4.01, 2.835], [-2.005, 8.019, 2.835], [-6.015, 8.019, 2.835], [2.005, 4.01, 2.835], [4.01, 4.01, 4.253], [0.0, 4.01, 4.253], [0.0, 8.019, 4.253], [-4.01, 8.019, 4.253], [-0.006, 2.005, 5.681], [-0.044, 5.979, 5.6], [-3.988, 6.068, 5.667], [-3.969, 10.011, 5.768], [1.936, 5.942, 7.007], [-1.981, 6.054, 7.104], [1.978, 2.057, 7.161], [-1.89, 9.987, 7.215], [-2.689, 3.976, 8.279], [-5.96, 8.039, 8.611], [1.61, 4.076, 8.546], [-1.196, 7.951, 8.58], [3.794, 3.991, 9.496], [-1.739, 3.876, 10.522], [0.088, 2.248, 10.614], [-5.714, 8.243, 11.108], [-1.346, 7.727, 11.199], [-3.505, 5.83, 11.164], [-3.992, 10.304, 11.361], [1.142, 4.989, 11.39], [-0.429, 0.667, 12.382], [-1.184, 5.432, 12.382], [1.656, 2.528, 12.395], [-5.716, 6.064, 12.441], [-3.15, 3.385, 12.457], [-3.602, 7.977, 12.447], [-0.77, 3.039, 13.837], [1.232, 5.002, 13.85], [-4.059, 10.349, 13.852], [-6.08, 8.318, 13.936], [-1.383, 7.719, 13.922], [-3.431, 5.669, 13.976], [-0.417, 0.679, 15.14], [1.588, 2.66, 15.154], [-1.072, 5.334, 15.195], [-3.06, 3.322, 15.219], [-3.748, 8.026, 15.221], [-5.763, 6.009, 15.238], [-3.41, 5.677, 16.618], [-6.096, 8.359, 16.572], [-0.735, 3.002, 16.543], [-1.404, 7.679, 16.574], [-4.1, 10.371, 16.586], [1.259, 4.996, 16.564], [-3.07, 3.333, 17.938], [-5.76, 6.016, 17.941], [-0.413, 0.677, 17.911], [-1.071, 5.331, 17.937], [-3.755, 8.027, 17.936], [1.586, 2.669, 17.92], [-1.407, 7.678, 19.299], [-4.09, 10.361, 19.293], [1.259, 5.012, 19.297], [-3.418, 5.68, 19.304], [-6.092, 8.349, 19.296], [-0.744, 3.009, 19.29], [-1.087, 5.344, 20.679], [-3.746, 8.007, 20.659], [1.588, 2.675, 20.65], [-3.079, 3.346, 20.669], [-5.745, 6.004, 20.664], [-0.42, 0.674, 20.652], [-3.414, 5.669, 22.055], [-6.091, 8.347, 21.974], [-0.751, 3.01, 22.015], [-1.398, 7.684, 22.027], [-4.083, 10.35, 22.02], [1.247, 5.025, 22.008]]}}], "notes_on_the_results": {"notes": ["in cell 1 the two interfaces together are rich in the semiconductor's anions, as the search could choose among a face's endings and add atoms; a real contact with fewer to draw on could have another barrier", "the search could add or remove atoms at the chemical potentials given, as if from a reservoir, and the interface energy includes what that gained; had the two crystals been their only source, with pure elements left over, the same cells would give 1.20 J/m², or less if those elements reacted in turn", "the calculated gap is 0.2 to 0.4 eV narrower than the measured one"]}, "run_times": ["structure search with the learned potential PET-MAD, 4 runs (124 to 158 atoms): 650 to 1,254 s each on 16 vCPUs (AMD EPYC).", "r²SCAN relaxation in our DFT code, 2 runs (124 to 134 atoms): 160 to 175 s each on 16 vCPUs (AMD EPYC, Intel Xeon).", "r²SCAN single point in our DFT code (124 atoms): 501 s on 16 vCPUs (AMD EPYC).", "r²SCAN single point in our DFT code (134 atoms): 214 s on 16 vCPUs (AMD EPYC)."]}